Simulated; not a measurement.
{"formula": "CaAu2", "space_group": "Imma", "property": "Seebeck coefficient against doping and temperature", "of": {"carriers": "holes"}, "method": {"name": "Boltzmann equation at a constant relaxation time, on HSE06's bands with spin–orbit coupling, as our own script fitted them to its levels and r²SCAN's", "program": "The DFT code and BoltzTraP2 26.3.1", "known_error": "In our tests on five undoped semimetals at 300 K, it had the wrong sign in two, and missed the measured coefficients by 8 to 79 μV/K, while it gave another, Fe₂VAl, a false gap of about 1 eV. In later tests with the DFT code on ScAs and WSi₂, whose bands overlap by over 1 eV, it had the right signs, and missed their small coefficients by up to 7 μV/K. Our only test on a doped crystal whose bands overlap by over 0.1 eV in r²SCAN was Cu₃SbSe₄, which is really a semiconductor, and there it missed measured coefficients by up to 370 μV/K."}, "notes": ["Each mass is that of one parabolic band with as many holes and the same conductivity or Seebeck coefficient. Those are of the holes alone, and count the undoped crystal's own among them. The Seebeck mass is null where no such band was found.", "The values without an axis are for grains of all orientations side by side.", "While one sign of carrier conducts, the coefficient depends on how the relaxation time changes with energy, and not on its length. The second set of values has scattering in proportion to the density of states, which in doped crystals missed measurements by more, nearly always falling short, and sometimes had the wrong sign. Among undoped semimetals it had the measured sign in CoSi, NbP, NbAs, TaAs and ScAs, but on r²SCAN's bands not in Fe₂VAl.", "Doping only moves the Fermi level in the static crystal's bands, which is crude at 10²¹ per cm³. Phonon drag and polarons are left out, and whether the crystal can be so doped or so heated isn't calculated."], "caution": "Some of these results are doubtful; see the notes after them.", "values": {"seebeck_coefficient_microvolt_per_K": null}, "structure": {"cell": {"a": 4.599, "b": 7.076, "c": 8.244}, "sites": [["Ca", "4e", 0, 0.25, 0.0423], ["Au", "8h", 0, 0.04, 0.6608]], "relaxed_in": "r²SCAN", "starting_structure": "a measured one from the Crystallography Open Database"}, "ground_state": {"method": "r²SCAN", "program": "dft", "energy_above_hull_meV_per_atom": 0, "magnetic_order": "none"}, "notes_on_the_results": {"notes": ["The interpolation misses further points by about 32 meV and puts a band edge 72 meV beyond every calculated level, which is more than our check allows. So the figures are only a guide, and aren't counted as this crystal's values.", "The bands are r²SCAN's, corrected by a fit to HSE06's own levels at 64 k-points. Near the edges the fit misses a point that is left out of it by about 16 meV, on average.", "The bands have an overlap of 2.49 eV, against an overlap of 2.03 eV in r²SCAN with spin–orbit coupling. A narrow gap or an overlap can change much with the method, and these results with it. HSE06 was made self-consistent on a thin k-mesh, which can widen a narrow gap by about 0.05 eV.", "Within 0.3 eV of their top, the valence bands have maxima at a point near k = (0, 0.47, 0.24) (4 valleys). Here k is in the reciprocal axes of the conventional cell. Valleys with a barrier of under 15 meV between them count as one.", "BoltzTraP2 interpolated the bands from 836 k-points that symmetry leaves distinct, and misses further points in and around the overlap by about 32 meV.", "If the real crystal has a gap, even HSE06 may leave it too narrow or closed, since the structure was relaxed without one, which can move the bonds that set it.", "The undoped crystal's own electrons and holes change the coefficient by 10 μV/K or more up to 10²¹ per cm³ at 300 K, up to 10²¹ at 600 K and up to 10²¹ at 900 K, and the second set's often at heavier doping and lower temperature too. Those values, of which some even have their sign reversed, hang on the overlap, and on giving electrons and holes the same relaxation time.", "The undoped values hang on the overlap, and the coefficient above all on the assumption that electrons and holes have the same relaxation time.", "No doping that was calculated gives the coefficient the carriers' own sign, so they have no power factor.", "The remaining notes are on the crystal's structure and ground state.", "Learned potentials relaxed some other structures of this formula and put them higher, and DFT didn't calculate them, so one may still be lower."]}, "run_times": {"this_property": ["r²SCAN+SOC single point with band energies, 11 runs (6 atoms, 400 k-points): from 12 s (bands at 15 k-points) to 33 s (bands at 140 k-points) on 16 vCPUs (AMD EPYC), summing to 4.5 min.", "Gaussian-process model of a hybrid's correction to the bands, 4 runs: 1 to 2 s each on 4 vCPUs (AMD EPYC), summing to 6 s.", "HSE06+SOC single point with band energies, 3 runs (6 atoms, 32 k-points, light settings): from 3.7 min to 4.2 min (both of those: bands at 16 k-points) on 16 vCPUs (AMD EPYC), summing to 12 min.", "BoltzTraP2, band interpolation and Boltzmann transport (6 atoms, 8 bands, 836 irreducible k-points): 35 s on 4 vCPUs (AMD EPYC).", "BoltzTraP2, band interpolation and search for valleys (6 atoms, 8 bands, 836 irreducible k-points): 32 s on 4 vCPUs (AMD EPYC).", "Together these used 4.5 vCPU-hours."]}}